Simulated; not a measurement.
{"formula": "LiSr2Be(B2O5)(BO3)", "space_group": "P2_1/c", "property": "spin–orbit splittings at the band edges", "method": {"name": "r²SCAN with spin–orbit coupling", "program": "dft", "known_error": "In our tests on 11 semiconductors with no atom heavier than tellurium, r²SCAN's split-off energies were typically 5% under the measured ones (in Carrier and Wei, arXiv:cond-mat/0403409), while its gaps are usually too narrow, and its spin splittings have had only one test against measurement (Sakano et al., arXiv:1205.3005)."}, "notes": ["The bands, and so the gap, were made self-consistent with spin–orbit coupling, with no atom moved.", "The crystal has an inversion, which with time reversal keeps every level twofold, so no band's spins are split.", "Coordinates of k are in the reciprocal axes of the conventional cell.", "The remaining notes are on the crystal's structure and ground state.", "The gap in r²SCAN is typically 20 to 30% too narrow, by our tests."], "structure": {"cell": {"a": 8.596, "b": 6.487, "c": 12.884, "beta": 106.9}, "sites": [["Li", "4e", 0.1256, 0.2291, 0.1709], ["Sr", "4e", 0.1409, 0.7444, 0.5728], ["Sr", "4e", 0.4644, 0.6063, 0.3424], ["Be", "4e", 0.1775, 0.5723, 0.8455], ["B", "4e", 0.0966, 0.5481, 0.294], ["B", "4e", 0.239, 0.2319, 0.4859], ["B", "4e", 0.4384, 0.1502, 0.3811], ["O", "4e", 0.0599, 0.5254, 0.7235], ["O", "4e", 0.1406, 0.0719, 0.4398], ["O", "4e", 0.151, 0.6907, 0.3776], ["O", "4e", 0.1913, 0.0093, 0.731], ["O", "4e", 0.2091, 0.1417, 0.0606], ["O", "4e", 0.3625, 0.5286, 0.8426], ["O", "4e", 0.384, 0.2291, 0.9568], ["O", "4e", 0.4407, 0.7344, 0.1518]], "relaxed_in": "r²SCAN", "starting_structure": "a measured one from the Crystallography Open Database"}, "values": {"r²SCAN_gap_without_the_coupling_eV": 5.43, "r²SCAN_gap_with_the_coupling_eV": 5.43, "valence_top_at": "near k = (0.5, 0.42, 0)", "conduction_bottom_at": "Γ", "valence_spin_splitting_meV": 0, "valence_spin_splitting_coefficient_α_eV_Å": 0, "conduction_spin_splitting_meV": 0, "conduction_spin_splitting_coefficient_α_eV_Å": 0}, "ground_state": {"method": "r²SCAN", "program": "dft", "energy_above_hull_meV_per_atom": 1, "magnetic_order": "none"}, "notes_on_the_results": {"notes": ["Without the coupling, neither edge is a threefold level that lies clear of the other bands, so no split-off energy is given."]}, "run_times": {"this_property": ["r²SCAN+SOC single point with band energies (60 atoms, 18 k-points, with a search for the band edges over many further k-points): 57 s on 16 vCPUs (AMD EPYC)."]}}